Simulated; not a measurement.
{"formula": "BaYPd2As2", "space_group": "P-3m1", "property": "orbital make-up of the electronic states", "method": {"name": "r²SCAN, with Löwdin's projections of the states", "program": "our DFT code", "known_error": "In our tests on 61 crystals, our DFT code and VASP agreed within 0.05 eV on a centre and 1 point on a share nine times in ten, but another choice of orbitals often changes a share by 10 to 60% of itself, and typically moves a centre by 0.1 eV, or by 0.3 for an early metal's d and 0.7 for a metal's p."}, "notes": ["Our DFT code projects the states on free atoms' orbitals, made orthogonal by Löwdin's method, and our own script averages over energy, so counts and shares are approximate.", "A shell's centre is the mean energy of the middle 80% of its filled states, over all its element's atoms, and its marks are the means around their 10% and 90% points. Its count includes its share of the bonds, so a formally empty shell has one too.", "Energies are from the Fermi level, and states are counted down to −12 eV, or −17 for Ba 5p, Y 4d, As 4s and As 4p. A shell may have gaps between its marks, so its centre is a mean and needn't be a level. Weight in a distant band can pull a mark far out, and the centre too.", "Densities of states are of both spins, and are converged to about 5%, except beside narrow peaks and in dips. Those at the Fermi level are averaged over about 0.1 eV, so beside a steep edge they take in its tail.", "The rest of the states lies in shells that aren't named, such as most elements' outer s, or in no orbital, as between the atoms. Most metals' empty p shells aren't projected on, so their neighbours' counts and shares take in part of that weight.", "The empty d shell of Ba is projected on for the shares, and not for the counts.", "The d shells of Ba and Y are wide enough to take in part of the neighbours' states, so their weight in the filled states and at the Fermi level can be too high.", "These states are calculated without spin–orbit coupling, which would split Ba 5p."], "structure": {"cell": {"a": 4.329, "c": 8.512}, "sites": [["Ba", "1a", 0, 0, 0], ["Y", "1b", 0, 0, 0.5], ["Pd", "2d", "1/3", "2/3", 0.2851], ["As", "2d", "1/3", "2/3", 0.7202]], "relaxed_in": "r²SCAN", "starting_structure": "a calculated one from the Alexandria database"}, "values": {"filled_shells": {"Ba 5p": {"electrons_per_atom": 6.0, "centre_eV": -13.38, "lower_mark_eV": -13.7, "upper_mark_eV": -12.6}, "Y 4d": {"electrons_per_atom": 1.9, "centre_eV": null, "lower_mark_eV": null, "upper_mark_eV": -0.5}, "Pd 4d": {"electrons_per_atom": 9.4, "centre_eV": -2.94, "lower_mark_eV": -4.4, "upper_mark_eV": -1.3}, "As 4s": {"electrons_per_atom": 1.6, "centre_eV": -10.87, "lower_mark_eV": -11.5, "upper_mark_eV": -7.3}, "As 4p": {"electrons_per_atom": 4.1, "centre_eV": -2.72, "lower_mark_eV": -4.8, "upper_mark_eV": -0.5}}, "states_at_the_fermi_level_per_eV_per_atom": 0.23, "mean_states_per_eV_per_atom_in_ranges_from_the_fermi_level": {"−1.5 to 0 eV": 0.71, "−0.3 to 0 eV": 0.41, "0 to 0.3 eV": 0.22, "0 to 1.5 eV": 0.26}, "shares_at_the_fermi_level_percent": {"As 4p": 39, "Pd 4d": 29, "Y 4d": 16, "Ba 5d": 7, "As 4s": 2, "the rest": 7}, "states_at_the_fermi_level_per_eV_per_atom_of_its_element": {"Ba 5d": 0.1, "Y 4d": 0.22, "Pd 4d": 0.2, "As 4s": 0.011, "As 4p": 0.27}}, "ground_state": {"method": "r²SCAN", "program": "our DFT code", "energy_above_hull_meV_per_atom": 0, "magnetic_order": "none"}, "notes_on_the_results": {"notes": ["Part of Y 4d lies far down, among the s bands, which pull its lower mark down to −8.1 eV, and can pull its centre too, which comes out at −2.62 eV, so neither is given as a value.", "Within 1.5 eV of the Fermi level the density of states, per eV and atom and averaged over about 0.1 eV, is highest (1.12) at −0.70 eV. It stays above half of that from −1.33 to −0.23 eV. Within 1.5 eV of the Fermi level it is lowest (0.078) at +0.75 eV."]}, "run_times": {"this_property": ["Our DFT code, r²SCAN single point with density of states, 2 runs (6 atoms, 400 k-points, 2,592-point k-mesh for the density of states): 11 to 15 s each on 16 vCPUs (AMD EPYC).", "Of these, the runs added for the analysis of the shells (methods run: r²SCAN) used 2.9 vCPU-minutes.", "Of these, the runs added for the analysis of the Fermi level (methods run: r²SCAN) used 4.0 vCPU-minutes.", "A calculation may also rest on runs that weren't added for it."]}}